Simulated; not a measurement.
{"formula": "CaLaAgSi3", "space_group": "Fmmm", "property": "electron–phonon coupling and superconductivity", "method": {"name": "Harmonic phonons and their coupling to the electrons by linear response in r²SCAN, without spin–orbit coupling, and then the isotropic Eliashberg equations, with an assumed μ* of 0.13, the conventional value (arXiv:cond-mat/9604124), which we take at the phonons' root mean square energy", "program": "dft", "known_error": "In our tests on 39 superconductors it gave 0.3 to 5.5 times the measured transition temperature, and typically 1.3 times, on 20 its λ was typically 1.5 times the value inferred from experiment, and a few metals that hardly superconduct, or don't, got transitions of up to 12 K."}, "notes": ["The mesh of phonons stands for a supercell 14 Å wide. The electrons' smearing of 0.4 eV, with which the phonons were calculated, can hide a weak charge-density wave. For the sums over the Fermi surface, the phonons and their coupling were interpolated onto a much denser mesh.", "Our own script gets the gap at 0 K, which is Δ and not 2Δ, from the isotropic transition by Mitrović's fit, the coherence length from that gap, and the penetration depth from λ and the plasma energy, as means over directions for a crystal without defects."], "values": {"electron_phonon_coupling_lambda": 0.51, "lambda_by_the_element_that_moves": {"Ca": 0.08, "La": 0.1, "Ag": 0.09, "Si": 0.24}, "three_lowest_branches_share_of_lambda_percent": 8, "most_strongly_coupled_share_of_the_zone_that_gives_half_of_lambda_percent": 44, "superconducting_temperature_K": 1.5, "superconducting_temperature_at_other_mu_star_K": {"0.10": 2.5, "0.16": 0.78}, "superconducting_temperature_anisotropic_K": 1.7, "superconducting_temperature_by_mcmillans_formula_K": 1.6, "superconducting_temperature_by_allen_and_dynes_formula_K": 1.7, "superconducting_gap_meV": 0.22, "gap_spread_percent": 41, "london_penetration_depth_nm": 79, "coherence_length_nm": 270, "sommerfeld_coefficient_with_phonon_enhancement_mJ_per_K2_per_mol_of_formula_units": 8.9, "states_of_both_spins_at_fermi_level_per_eV_per_atom": 0.41, "plasma_energy_eV": 3.1, "root_mean_square_fermi_speed_1e6_m_per_s": 0.44, "coupling_weighted_logarithmic_mean_phonon_energy_meV": 17, "coupling_weighted_root_mean_square_phonon_energy_meV": 21, "lambda_times_mean_square_phonon_energy_meV2": 220, "phonon_energy_below_which_half_of_lambda_lies_meV": 16, "highest_phonon_energy_meV": 55}, "structure": {"cell": {"a": 8.336, "b": 8.784, "c": 14.483}, "sites": [["Ca", "8f", 0.25, 0.25, 0.25], ["La", "8h", 0, 0.2443, 0], ["Ag", "8i", 0, 0, 0.3302], ["Si", "8i", 0, 0, 0.1618], ["Si", "16n", 0.2464, 0, 0.0814]], "relaxed_in": "r²SCAN", "starting_structure": "a calculated one from the Open Quantum Materials Database"}, "ground_state": {"method": "r²SCAN", "program": "dft", "energy_above_hull_meV_per_atom": 0, "magnetic_order": "none"}, "notes_on_the_results": {"notes": ["The anisotropic transition temperature is from equations that let the gap vary over the Fermi surface, and follow the density of states away from the Fermi level. At a quarter of that temperature, the middle 90% of the states at the Fermi level have gaps of 0.21 to 0.31 meV, a spread of 41% of their mean.", "With an eighth of the points on the mesh for the Fermi surface, λ comes out within 1%, and the transition within 0.1 K. The full mesh's density of states is within 3% of the converged one. The phonons' own mesh wasn't refined. The phonons were calculated directly at none of the wavevectors that would double the primitive cell, so an instability there could be missed."]}, "run_times": {"this_property": ["r²SCAN single point (12 atoms, 32 k-points): 9 s on 4 vCPUs (Intel Xeon).", "r²SCAN single point (12 atoms, 360 k-points): 14 s on 16 vCPUs (Intel Xeon).", "r²SCAN relaxation (12 atoms, 147 k-points, 2 steps): 10 s on 16 vCPUs (Intel Xeon).", "r²SCAN DFPT electron–phonon coupling with its ground state, Boltzmann resistivity and Eliashberg equations (12 atoms, 72 k-points, 9-point q-mesh, 1,944-point fine k- and q-mesh): 2.4 h on 60 vCPUs (Intel Xeon).", "Together these used 144 vCPU-hours."]}}